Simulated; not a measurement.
{"material": "amorphous SiO₂/largely crystalline HfO₂ with an oxide layer of 50% Ag and 50% Ge", "family": "dipole layers between amorphous silica and largely crystalline hafnia", "design": {"dopant": "Ag", "codopant": "Ge", "share": 50}, "added_cations_1e14_per_cm2": {"Ag": 3.63, "Ge": 3.63}, "method": "Learned potentials made this structure. NEP89 quenched the two films, and PET-MAD relaxed them, and then, with every mass set to 25 u, melted the middle of the stack at 5000 K, held it at 3200 K for 4.5 ps, cooled it to 1400 K in 9 ps and then to 100 K, and relaxed it. r²SCAN at 500 eV (PAW, Γ point, dipole correction) then relaxed it for up to 12 steps, towards 0.12 eV/Å. Atoms tagged 0 stayed where the potentials put them, and those tagged 2 moved as one body. The undoped stacks' and crystalline oxides' values were calculated beforehand in the DFT code, with the same PAW files. A threshold shift is the vacuum step of a blank, which is the same stack with a layer of HfO₂, less this stack's.", "check_against_measurements": "This method missed its check: for six elements, differences between mean shifts were 0.32 V off, where 0.25 was allowed and predicting no change gives 0.44. That supports a large change's direction, and not its size. The other quantities are unchecked. No measured shift was compared for Ag. No measured shift was compared for Ge.", "limits": "There is no silicon channel, gate metal or fixed charge, and the layer was put at the interface by hand. The potentials have no explicit long-range electrostatics. PET-MAD's energies favour large dipoles more than r²SCAN's do, so it probably exaggerates differences between layers. The slab's free faces can set its gap. The melt's height is fixed by an assumed volume for each oxide, which the added thickness mostly repeats.", "note": "This is one small glass. Its step scatters from glass to glass by 0.6 to 1.2 V, depending on the layer, so only the mean of many is a prediction. A state's shares are as the DFT code divides it among the atoms, and another division would give other shares.", "zero_of_the_shifts": "The blank only adds HfO₂ to HfO₂, which should shift nothing, yet its vacuum step lies 0.26 ± 0.05 V from that of the stack with no layer, for an unknown cause. So the zero of these shifts is unsure by about that much, and those from the blank were mostly more negative than the measured ones.", "threshold_shift_of_all_cells_V": {"mean": -0.768, "standard_error": 0.079, "cells": 123, "mean_from_the_stack_with_no_layer": -0.512}, "r2SCAN": {"vacuum_step_hafnia_less_silica_eV": -0.207, "slab_gap_eV": 2.214, "highest_filled_state_shares": {"Si": 0.0, "O": 0.4, "Hf": 0.04, "Ge": 0.01, "Ag": 0.55}, "lowest_empty_state_shares": {"Si": 0.03, "O": 0.46, "Hf": 0.05, "Ge": 0.03, "Ag": 0.44}, "threshold_shift_V": -1.185, "largest_force_left_eV_per_angstrom": 0.089, "dopants": {"Ag": {"effective_coordination_number": 3.32, "oxygen_bond_angstrom": 2.376, "share_of_its_oxygens_on_Si": 0.23, "share_of_its_oxygens_on_Hf": 0.77}, "Ge": {"effective_coordination_number": 4.14, "oxygen_bond_angstrom": 1.771, "share_of_its_oxygens_on_Si": 0.29, "share_of_its_oxygens_on_Hf": 0.71}}, "Si_O_Si_bridges": 44, "oxygens_on_one_Si": 8, "O_O_bonds": 0}, "structure_from_the_learned_potentials": {"cell_angstrom": [10.5, 10.5, 29.0], "elements": "Si O O O O O O O O O Si Si O Si O O O O O Si O O Si Si Si O O Si O O O O O Si Si Si Si O O O Si O Si O O Si O Si O O O O O O O Si Si O O Si O Si Si O O Si O O O O O Si Hf Hf O Hf Hf O O O Hf O Hf O O O O O O O O O O O Hf Hf O O O O O O O O O O O Hf O O O Hf O Hf Hf O Hf O O Hf O Hf Hf O O Hf O O Hf O O Hf Hf O Hf O O O Hf O Hf O O Hf O O O Ge O O O Ge Ag Ag O Ag O Ag Ge Ge O O", "tags": "010010000000111110100001100110100011110101010110101010110010011000011110111212122212222222211122112221121221121212111212122211122111212111121221111111111111111111", "positions_angstrom": [[1.001, 0.464, 6.355], [1.305, 9.574, 10.07], [0.733, 9.462, 5.728], [10.414, 1.648, 6.014], [2.658, 7.609, 10.867], [9.079, 9.995, 8.692], [3.467, 5.588, 7.567], [7.79, 6.24, 5.367], [2.524, 7.428, 5.742], [0.857, 7.606, 7.68], [3.625, 1.691, 6.819], [9.263, 5.832, 5.95], [2.851, 2.473, 11.842], [2.789, 9.219, 10.72], [6.443, 1.842, 12.754], [7.464, 4.202, 12.295], [7.763, 6.72, 11.465], [1.061, 4.887, 7.917], [7.214, 9.882, 13.223], [0.24, 6.236, 8.31], [2.949, 3.075, 7.305], [9.174, 3.035, 8.047], [0.988, 7.881, 6.078], [8.348, 5.222, 11.416], [3.886, 2.991, 10.72], [4.939, 6.402, 5.419], [7.831, 2.153, 5.989], [10.36, 1.561, 11.936], [0.319, 6.525, 9.911], [4.55, 7.909, 7.499], [4.675, 1.649, 10.234], [6.599, 3.22, 8.047], [0.977, 0.293, 7.961], [2.572, 4.368, 8.18], [6.585, 3.018, 11.645], [0.134, 10.42, 9.277], [0.539, 4.478, 12.556], [7.359, 9.045, 10.552], [10.41, 6.859, 5.357], [5.603, 7.913, 12.309], [3.802, 6.824, 6.534], [7.421, 2.489, 10.328], [9.294, 2.764, 6.423], [8.35, 4.752, 9.844], [5.089, 1.95, 6.151], [6.553, 7.683, 11.034], [3.059, 3.926, 9.674], [7.906, 3.385, 9.024], [0.124, 3.13, 11.774], [3.947, 0.714, 8.052], [3.578, 1.362, 14.318], [9.305, 6.053, 7.574], [10.282, 1.035, 10.398], [6.349, 5.993, 7.529], [1.684, 5.382, 11.847], [7.59, 0.943, 13.479], [7.565, 9.588, 9.023], [6.233, 4.165, 5.592], [0.519, 7.732, 12.405], [6.339, 5.727, 5.922], [6.504, 0.295, 8.797], [4.904, 0.388, 9.265], [1.244, 6.861, 11.267], [2.498, 0.951, 5.907], [7.126, 8.416, 8.004], [6.422, 2.822, 6.46], [9.533, 4.225, 5.697], [9.684, 5.368, 12.315], [5.701, 7.1, 9.809], [5.167, 3.772, 11.338], [4.188, 9.566, 9.91], [5.906, 7.376, 8.234], [0.746, 0.49, 18.399], [8.725, 9.108, 19.275], [8.001, 2.733, 17.671], [8.724, 7.089, 23.214], [3.569, 5.094, 17.628], [1.721, 8.343, 21.63], [4.798, 8.587, 17.958], [1.724, 0.369, 21.824], [3.473, 9.756, 22.113], [5.223, 8.344, 21.632], [8.786, 2.655, 19.61], [10.477, 5.939, 23.638], [3.473, 3.132, 23.585], [8.724, 5.617, 21.828], [10.474, 8.379, 23.586], [5.222, 3.093, 21.628], [6.97, 3.131, 23.584], [6.973, 8.382, 23.589], [3.475, 0.692, 23.638], [6.973, 4.08, 20.0], [4.963, 8.707, 14.991], [9.212, 4.581, 16.077], [3.474, 4.504, 22.113], [10.474, 9.754, 22.116], [4.426, 6.431, 16.51], [5.062, 0.986, 17.04], [10.474, 3.131, 23.583], [6.973, 0.692, 23.643], [1.724, 3.094, 21.628], [9.585, 7.308, 18.743], [10.193, 4.21, 19.911], [3.474, 5.942, 23.641], [2.274, 1.784, 18.474], [8.723, 8.344, 21.632], [5.226, 0.368, 21.824], [0.633, 4.581, 16.028], [6.032, 3.47, 15.33], [5.222, 5.618, 21.825], [3.085, 3.833, 16.151], [6.973, 9.754, 22.118], [7.048, 6.156, 17.252], [1.725, 7.089, 23.212], [5.608, 10.42, 18.685], [0.879, 4.226, 14.1], [8.563, 0.748, 16.857], [8.723, 0.367, 21.829], [7.295, 7.593, 14.826], [5.224, 1.839, 23.212], [10.376, 1.508, 16.886], [8.723, 1.84, 23.213], [5.223, 7.089, 23.214], [6.972, 5.943, 23.638], [3.745, 9.845, 19.846], [4.464, 2.376, 15.806], [8.604, 0.69, 18.905], [10.474, 0.692, 23.639], [1.725, 1.841, 23.212], [1.5, 4.61, 17.929], [5.288, 3.952, 17.895], [0.605, 7.755, 17.635], [6.972, 4.505, 22.113], [2.472, 7.0, 18.602], [10.475, 4.505, 22.113], [7.181, 9.479, 17.42], [5.894, 1.697, 19.524], [0.132, 1.833, 19.804], [6.067, 7.73, 16.574], [1.726, 5.619, 21.822], [7.267, 4.271, 16.625], [3.47, 8.383, 23.584], [8.723, 3.093, 21.63], [1.556, 3.283, 19.517], [0.032, 9.669, 19.921], [1.96, 9.353, 17.763], [0.862, 6.602, 16.013], [3.238, 8.582, 18.757], [6.91, 9.533, 20.017], [3.637, 4.117, 19.798], [3.058, 10.0, 12.136], [5.352, 3.326, 19.638], [9.428, 7.128, 14.126], [2.923, 7.567, 15.002], [8.949, 1.179, 12.623], [9.375, 9.074, 12.08], [7.816, 1.154, 15.047], [8.164, 5.846, 19.344], [6.221, 8.56, 13.813], [2.698, 1.051, 12.874], [9.894, 9.466, 17.332], [0.945, 0.904, 12.944]]}, "structure_after_r2SCAN": {"cell_angstrom": [10.5, 10.5, 29.0], "elements": "Si O O O O O O O O O Si Si O Si O O O O O Si O O Si Si Si O O Si O O O O O Si Si Si Si O O O Si O Si O O Si O Si O O O O O O O Si Si O O Si O Si Si O O Si O O O O O Si Hf Hf O Hf Hf O O O Hf O Hf O O O O O O O O O O O Hf Hf O O O O O O O O O O O Hf O O O Hf O Hf Hf O Hf O O Hf O Hf Hf O O Hf O O Hf O O Hf Hf O Hf O O O Hf O Hf O O Hf O O O Ge O O O Ge Ag Ag O Ag O Ag Ge Ge O O", "tags": "010010000000111110100001100110100011110101010110101010110010011000011110111212122212222222211122112221121221121212111212122211122111212111121221111111111111111111", "positions_angstrom": [[1.001, 0.464, 6.355], [1.29, 9.56, 10.056], [0.733, 9.462, 5.728], [10.414, 1.648, 6.014], [2.67, 7.597, 10.821], [9.079, 9.995, 8.692], [3.467, 5.588, 7.567], [7.79, 6.24, 5.367], [2.524, 7.428, 5.742], [0.857, 7.606, 7.68], [3.625, 1.691, 6.819], [9.263, 5.832, 5.95], [2.794, 2.452, 11.793], [2.775, 9.216, 10.707], [6.304, 1.691, 12.574], [7.452, 4.087, 12.302], [7.549, 6.655, 11.591], [1.061, 4.887, 7.917], [7.26, 9.768, 13.296], [0.24, 6.236, 8.31], [2.949, 3.075, 7.305], [9.174, 3.035, 8.047], [0.988, 7.881, 6.078], [8.228, 5.205, 11.431], [3.857, 2.992, 10.713], [4.939, 6.402, 5.419], [7.831, 2.153, 5.989], [10.229, 1.572, 11.872], [0.297, 6.566, 9.905], [4.55, 7.909, 7.499], [4.673, 1.674, 10.205], [6.599, 3.22, 8.047], [0.977, 0.293, 7.961], [2.572, 4.368, 8.18], [6.533, 2.955, 11.588], [0.122, 10.402, 9.268], [0.427, 4.477, 12.437], [7.376, 9.0, 10.533], [10.41, 6.859, 5.357], [5.445, 8.075, 12.187], [3.802, 6.824, 6.534], [7.428, 2.463, 10.295], [9.294, 2.764, 6.423], [8.254, 4.779, 9.844], [5.089, 1.95, 6.151], [6.484, 7.712, 11.022], [3.042, 3.936, 9.67], [7.906, 3.385, 9.024], [-0.019, 3.144, 11.643], [3.947, 0.714, 8.052], [3.242, 1.38, 14.364], [9.305, 6.053, 7.574], [10.231, 1.023, 10.353], [6.349, 5.993, 7.529], [1.622, 5.35, 11.775], [7.462, 0.9, 13.387], [7.565, 9.588, 9.023], [6.233, 4.165, 5.592], [0.664, 7.734, 12.465], [6.339, 5.727, 5.922], [6.504, 0.295, 8.797], [4.903, 0.394, 9.266], [1.255, 6.866, 11.246], [2.498, 0.951, 5.907], [7.126, 8.416, 8.004], [6.422, 2.822, 6.46], [9.533, 4.225, 5.697], [9.607, 5.433, 12.237], [5.675, 7.085, 9.791], [5.146, 3.777, 11.311], [4.182, 9.58, 9.914], [5.906, 7.376, 8.234], [0.246, 0.438, 18.261], [8.107, 9.03, 19.135], [7.514, 2.786, 17.523], [8.054, 7.076, 23.062], [2.947, 5.119, 17.512], [1.05, 8.331, 21.478], [4.248, 8.525, 17.841], [1.053, 0.356, 21.672], [2.803, 9.743, 21.961], [4.552, 8.331, 21.48], [8.123, 2.594, 19.476], [9.806, 5.927, 23.485], [2.803, 3.12, 23.432], [8.053, 5.604, 21.676], [9.803, 8.366, 23.434], [4.551, 3.08, 21.476], [6.299, 3.119, 23.432], [6.302, 8.369, 23.437], [2.804, 0.68, 23.486], [6.273, 4.077, 19.83], [4.65, 8.763, 14.831], [8.789, 4.469, 15.65], [2.803, 4.492, 21.961], [9.803, 9.741, 21.964], [3.78, 6.444, 16.317], [4.76, 0.932, 16.872], [9.804, 3.118, 23.43], [6.302, 0.679, 23.491], [1.053, 3.081, 21.476], [9.011, 7.242, 18.594], [9.544, 4.175, 19.767], [2.804, 5.929, 23.488], [1.724, 1.779, 18.359], [8.052, 8.331, 21.48], [4.555, 0.355, 21.672], [0.261, 4.478, 15.862], [5.521, 3.433, 15.166], [4.552, 5.606, 21.673], [2.449, 3.882, 16.022], [6.302, 9.742, 21.966], [6.455, 5.982, 17.03], [1.054, 7.076, 23.06], [5.063, 10.371, 18.563], [0.699, 4.167, 13.968], [8.04, 0.623, 16.746], [8.052, 0.355, 21.677], [6.843, 7.432, 14.756], [4.554, 1.827, 23.06], [9.841, 1.408, 16.769], [8.053, 1.827, 23.061], [4.552, 7.077, 23.062], [6.301, 5.93, 23.486], [3.12, 9.836, 19.672], [4.008, 2.444, 15.886], [7.848, 0.645, 18.75], [9.804, 0.679, 23.486], [1.054, 1.828, 23.059], [0.89, 4.601, 17.823], [4.511, 3.779, 17.716], [0.031, 7.683, 17.494], [6.301, 4.492, 21.961], [1.895, 6.957, 18.473], [9.804, 4.492, 21.96], [6.655, 9.295, 17.301], [5.243, 1.656, 19.409], [-0.519, 1.799, 19.572], [5.479, 7.633, 16.441], [1.056, 5.606, 21.669], [6.915, 4.204, 16.301], [2.799, 8.37, 23.431], [8.052, 3.081, 21.477], [0.904, 3.262, 19.388], [-0.611, 9.666, 19.758], [1.401, 9.282, 17.587], [0.308, 6.506, 15.902], [2.675, 8.538, 18.6], [6.296, 9.462, 19.884], [2.986, 4.138, 19.676], [2.99, 10.016, 12.118], [4.675, 3.28, 19.506], [8.885, 6.639, 14.442], [2.502, 7.504, 14.379], [8.834, 1.184, 12.582], [9.345, 8.795, 12.706], [7.503, 1.261, 14.93], [7.629, 5.715, 19.135], [5.993, 8.583, 13.757], [2.553, 1.055, 12.843], [9.33, 9.416, 17.193], [0.809, 0.914, 12.872]]}, "run_times": ["melt and quench of 2 cells with the learned potential PET-MAD, 64 runs (162 atoms): 2,078 to 6,622 s each on 4 vCPUs (AMD EPYC, Intel Xeon).", "r²SCAN relaxation, 127 runs (162 atoms): 109 to 910 s each on 16 vCPUs (AMD EPYC, Intel Xeon).", "HSE06 single point, 3 runs (162 atoms): 580 to 706 s each on 16 vCPUs (AMD EPYC)."]}